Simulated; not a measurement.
{"formula": "CaV2O6", "space_group": "C2/m", "property": "point defect", "of": {"defect": "interstitial H"}, "method": {"name": "r²SCAN supercell at one k-point, searched from several starting structures in PBEsol, corrected for its size, and set against HSE06's band edges", "program": "VASP 6.6.1, with our DFT code for the band edges and the permittivity, and pydefect 0.10.1 for the correction"}, "notes": ["Charges from +1 to −1 were calculated, in a supercell of 54 atoms whose images lie 9.5 Å apart. There, at one mean-value k-point, away from Γ, VASP relaxed eleven defect structures with PBEsol, and then, with r²SCAN, the best at each charge that the defect held. A relaxation stops, often at its first step in the second functional, once it is predicted to gain under 4 meV more in the first or 8 meV in the second, and that gain is counted. One that runs out of steps may have up to 50 meV left. The size correction (after Kumagai and Oba) uses a static permittivity of 7.4 to 17.5 by axis.", "Only its likeliest places were calculated, so a lower one may have been missed. Only the nearest neighbours are listed, so longer bonds may be left out. In such a compound of V, HSE06's gap may be too wide as well as too narrow, and the levels' depths err with it. The edges' error also passes into the formation energies of charged states, and of those with a shallow or localised carrier.", "The remaining notes are on the crystal's structure and ground state.", "A crystal with this formula and space group has been made, but this one began from another, predicted structure, and needn't have the same arrangement of atoms.", "In our tests on thirteen oxides of pentavalent V, the gap in r²SCAN was from 13% narrower than the measured one to 30% wider, and more often wider."], "caution": "Some of these results are doubtful; see the notes after them.", "structure": {"cell": {"a": 10.111, "b": 3.636, "c": 7.131, "beta": 103.51}, "sites": [["Ca", "2a", 0, 0, 0], ["V", "4i", 0.2362, 0, 0.6712], ["O", "4i", 0.0901, 0, 0.7282], ["O", "4i", 0.246, 0, 0.3964], ["O", "4i", 0.36, 0, 0.874]], "relaxed_in": "r²SCAN", "starting_structure": "a calculated one from the Alexandria database"}, "values": {"host_band_gap_eV": 4.51, "stable_charges": [1, 0], "transition_levels": [{"charges": "+1/0", "above_valence_band_eV": 2.97, "below_conduction_band_eV": 1.54}], "formation_energy_with_fermi_level_at_valence_band_top_eV": {"+1": -2.55, "0": 0.42}, "formation_energy_with_fermi_level_in_mid_gap_eV": -0.3, "growth_for_these_energies": {"favours_the_defect": "most", "chemical_potentials_from_elements_at_0_K_eV": {"H": -0.72}, "in_equilibrium_with": ["solid Ca₂V₂O₇ from the Materials Project", "solid H₂O from the Materials Project", "solid V₆O₁₃ from the Materials Project"]}, "unpaired_electrons": {"+1": 0, "0": 1}, "capture_of_a_carrier": {"charge_before": 0, "captures": "hole", "zero_phonon_line_eV": 2.97, "relaxation_energy_eV": 0.88, "mean_phonon_energy_meV": 93, "huang_rhys_factor": 9.5, "classical_barrier_to_nonradiative_capture_eV": 1.23, "emission_peak_if_radiative_eV": 2.09, "emission_width_at_300_K_eV": 0.69}}, "ground_state": {"method": "r²SCAN", "program": "our DFT code", "energy_above_hull_meV_per_atom": 0, "magnetic_order": "none"}, "notes_on_the_results": {"notes": ["Aligned by the mean electrostatic potential, HSE06's valence-band top lies 0.72 eV below r²SCAN's, and its conduction-band bottom 0.63 eV above r²SCAN's, whose gap is 3.16 eV with the supercell's settings. Unless it is said below, a deep level stays put while those edges move, so its depth changes by that edge's shift.", "At a charge of +1, it has 1 O at 0.99 Å. At a charge of 0, with one unpaired electron and 77% of the atoms' spin on one V, it has 1 O at 0.96 Å.", "At a charge of 0 the defect can capture a hole from the valence-band top, which frees 2.97 eV. The atoms then move, by 2.5 amu^½ Å in mass-weighted distance, and give 0.88 eV to phonons, so the emission peaks at 2.09 eV. Of that relaxation, 0.33 eV is the correction for the cell's size, mostly for the ions' polarisation beyond it. The motion and its forces are only those within the cell. By the forces that set off that motion, the phonons' mean energy is 93 meV, and so the Huang–Rhys factor is 9.5. That makes the band 0.67 eV wide at half its height in the cold, and 0.69 eV at 300 K. The two states' parabolas cross 1.2 eV up, which is the classical barrier to capture without light. Any error in HSE06's gap passes into these energies. Stiff modes rule the phonons' mean energy, so the Huang–Rhys factor is a lower bound. The hole is taken from its band's edge, though by this method it first traps itself in this crystal, by 0.50 eV, which would lower the zero-phonon line by as much. In our tests in GaN, this method's emission peaks were 0.15 to 0.9 eV too low.", "In r²SCAN the lowest state at a charge of −1 came from the proton's own structure, and lies 0.56 eV below the best from the other starting structures. From +1 to that state the H stays bonded to O, and the highest filled orbital then has its largest share, 35%, on one V.", "With the Fermi level at the valence-band top, the formation energy is 5.99 eV at a charge of −1. By these runs that charge is never stable, and in a larger cell the defect may not keep it.", "H₂ and O₂ are taken as no richer than at 1000 K and 1 bar, and all else is at 0 K. Steam and hydrogen's other gaseous compounds are counted only as solids at 0 K, so in a crystal that hydrogen reduces easily the true formation energy is higher. With the Fermi level less than 2.55 eV above the valence-band top its energy is below zero, so it would form until it had pushed the Fermi level back."], "on_the_method": {"known_error": "This sort of defect wasn't checked systematically, but donors' levels deeper than 0.1 eV were 0.4 eV from measured ones on average, and anion vacancies' 0.6 eV; formation energies were 0.5 eV off for Schottky and Frenkel pairs, nearly all in halides, and a like calculation of neutral oxygen vacancies was 0.8 eV off."}}, "run_times": {"this_property": ["Our DFT code, r²SCAN single point (9 atoms, 100 k-points): 7 s on 4 vCPUs (AMD EPYC).", "Our DFT code, HSE06 single point with band energies (9 atoms, 50 k-points, bands at 4 k-points): 43 s on 16 vCPUs (AMD EPYC).", "Our DFT code, r²SCAN single point with band energies (9 atoms, 162 k-points, bands at 4 k-points): 7 s on 4 vCPUs (AMD EPYC).", "Our DFT code, r²SCAN DFPT Γ-point phonons, permittivity and Born charges with their ground state (9 atoms, 100 k-points, further k-points of its own for the field's response): 17 s on 16 vCPUs (AMD EPYC).", "pydefect, finite-size charge corrections, 14 runs: 2 s each on 4 vCPUs, summing to 28 s.", "Its runs, timed or not, include those on the perfect crystal, and any on an element, but not those behind its hull of competing phases."]}}